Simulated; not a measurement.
{"formula": "Mg5PdAu2Sn2", "space_group": "P4/mbm", "property": "plasma frequency and Fermi velocity", "method": {"name": "r²SCAN", "program": "The DFT code and BoltzTraP2 26.3.1", "known_error": "In our tests on 28 metals, its plasma frequencies missed the measured ones by 13% in the median and were mostly too high, most of all in the magnets Fe and FeSn, at 1.7 and 2.6 times the measured."}, "notes": ["BoltzTraP2 interpolated the bands from 2394 irreducible k-points. The sums over the Fermi surface are at 300 K, without spin–orbit coupling. The plasma frequency is Drude's, unscreened. All electrons are taken to have one mean free path λ, which isn't calculated. Correlations that make electrons heavier are left out."], "values": {"plasma_frequency_eV": 5.43, "rms_fermi_velocity_1e5_m_per_s": 8.71, "resistivity_times_mean_free_path_1e-16_ohm_m2": 15.8, "lowest_plasma_frequency_eV": 4.93, "highest_plasma_frequency_eV": 6.31, "resistivity_times_mean_free_path_along_best_axis_1e-16_ohm_m2": 11.8, "resistivity_times_mean_free_path_along_worst_axis_1e-16_ohm_m2": 19.1}, "structure": {"cell": {"a": 11.402, "c": 3.122}, "sites": [["Mg", "2c", 0, 0.5, 0.5], ["Mg", "8j", 0.0327, 0.1942, 0.5], ["Pd", "2a", 0, 0, 0], ["Au", "4g", 0.3627, 0.8627, 0], ["Sn", "4g", 0.1857, 0.6857, 0]], "relaxed_in": "r²SCAN", "starting_structure": "a calculated one from the Alexandria database"}, "ground_state": {"method": "r²SCAN", "program": "dft", "energy_above_hull_meV_per_atom": 110, "magnetic_order": "none"}, "notes_on_the_results": {"notes": ["The plasma frequency is 4.93 eV in the ab plane and 6.31 along c, with a root mean square of 5.43. On their own k-mesh, these sums have 0.30 states per eV and atom at the Fermi level.", "The resistivity times λ is 19.1 × 10⁻¹⁶ Ω m² in the ab plane and 11.8 along c, with a harmonic mean of 15.8."]}, "run_times": {"this_property": ["r²SCAN single point with band energies, 14 runs (20 atoms, 112 k-points): from 18 s (bands at 33 k-points) to 2.6 min (bands at 798 k-points) on 16 vCPUs, summing to 17 min.", "BoltzTraP2, band interpolation and Boltzmann transport, 6 runs (20 atoms): from 7 s (8 bands, 33 irreducible k-points) to 58 s (9 bands, 2,394 irreducible k-points) on 4 vCPUs (AMD EPYC), summing to 2.0 min.", "Together these used 4.6 vCPU-hours."]}}